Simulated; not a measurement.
{"formula": "SrCuCmSe3", "space_group": "Cmcm", "property": "relaxed structure and formation energy", "method": {"name": "r²SCAN+rVV10", "program": "dft", "known_error": "On compounds of Pa to Cm in our tests, with or without rVV10, it missed over 50 measured formation enthalpies by 0.07 to 0.08 eV per atom and 147 volumes by 2.2% on average."}, "notes": ["DFT took every step of the relaxation. No distortion of lower symmetry was looked for, except any that an order of spins or orbitals brings, so the crystal may be unstable against one.", "The values with spin–orbit coupling rest on a further run, with no atom moved and the spins started along c. All the others leave it out. With Pa to Cm we haven't tested the coupling's effect on the formation energy against measurement, and it can differ much between functionals and between programs.", "The hull is built from a list of measured and predicted phases of these elements, in the same method. Most of those were relaxed by a learned potential and then loosely by DFT, which in a few left the potential's cell as it was.", "In our tests the cohesive energies of 22 transition metals missed by 0.4 eV per atom on average, and a compound carries its elements' errors in proportion.", "In our tests the cohesive energies of Th to Cm missed by up to 1 eV per atom.", "The density takes Cm's mass number as 247.", "A label such as Se1 counts that element's sites, in the structure's order.", "Nearly all the compounds of Cm from which the hull is built are copies of like elements' compounds, so a missing competing phase is likelier than usual.", "Curium has no stable isotope, so this crystal is radioactive.", "Its gap is called direct or indirect in the zone of the magnetic cell, which is twice as large as the crystal's primitive cell and folds its bands.", "The gap in r²SCAN+rVV10 is typically 20 to 30% too narrow, by our tests.", "With spin–orbit coupling a gap in r²SCAN+rVV10 is usually too narrow, so it needn't be nearer the real one than the gap without.", "r²SCAN+rVV10 can choose the wrong magnetic order, or give one to a crystal that really has none."], "caution": "Some of these results are doubtful; see the notes after them.", "structure": {"cell": {"a": 4.108, "b": 13.463, "c": 10.743}, "sites": [["Sr", "4c", 0, 0.2498, 0.25], ["Cu", "4c", 0, 0.5292, 0.25], ["Cm", "4a", 0, 0, 0], ["Se", "4c", 0, 0.9222, 0.25], ["Se", "8f", 0, 0.3585, 0.5711]], "relaxed_in": "r²SCAN+rVV10", "before_relaxation": {"source": "a guess, made by putting other elements into another crystal's structure, with its cell estimated from like compounds, by learned potentials and a fit to DFT's volumes", "space_group": "Cmcm", "cell": {"a": 4.141, "b": 13.671, "c": 10.826}, "sites": [["Sr", "4c", 0, 0.248, 0.25], ["Cu", "4c", 0, 0.5275, 0.25], ["Cm", "4a", 0, 0, 0], ["Se", "4c", 0, 0.9205, 0.25], ["Se", "8f", 0, 0.36, 0.5716]]}}, "values": {"formation_energy_eV_per_atom": -1.736, "energy_above_hull_meV_per_atom": 0, "cohesive_energy_eV_per_atom": 4.79, "band_gap_eV": 1.47, "gap_is_direct": false, "least_direct_gap_eV": 1.68, "density_g_per_cm3": 7.1, "volume_Å3_per_atom": 24.76, "magnetic_order": "antiferromagnetic", "kind_of_order_is_decided_in_this_method": true, "net_moment_μB_per_formula_unit": 0.0, "formation_energy_with_spin_orbit_eV_per_atom": -1.725, "band_gap_with_spin_orbit_eV": 1.34, "dimensions_of_bonding": 3, "is_polar": false, "nearest_neighbours_Å": {"Cu–Se": 2.45, "Cm–Se": 2.88, "Sr–Se": 3.1}, "neighbours": {"Sr": "8 Se (2 at 3.10, 4 at 3.17 and 2 at 3.75 Å) and 3 Cu (2 at 3.61 and 1 at 3.76 Å) [1 more Se at 4.41 Å]", "Cu": "4 Se (2 at 2.45 and 2 at 2.51 Å) [CuSe₄ tetrahedron, angles 104 to 111°]", "Cm": "6 Se (2 at 2.88 and 4 at 2.90 Å) [CmSe₆ octahedron]", "Se1": "2 Cu at 2.51 Å (110° apart), 2 Cm at 2.88 Å and 2 Sr at 3.10 Å", "Se2": "1 Cu at 2.45 Å, 2 Cm at 2.90 Å and 3 Sr (2 at 3.17 and 1 at 3.75 Å)"}, "shortest_distances_of_other_pairs_Å": {"Cu–Cm": 3.4}, "lowest_mixture_of_other_formulas": [{"formula": "CuCmSe2", "space_group": "P2_1/c", "share_of_atoms": 0.667, "formation_energy_eV_per_atom": -1.368, "structure_is_by_analogy": true}, {"formula": "SrSe", "space_group": "Fm-3m", "share_of_atoms": 0.333, "formation_energy_eV_per_atom": -2.388, "structure_is_from": "the Materials Project"}], "energy_above_that_mixture_meV_per_atom": -29}, "notes_on_the_results": {"notes": ["Through its 8 Se, Sr shares faces with 2 Sr, edges with 4 Sr, 3 Cu and 6 Cm, and corners with 4 Cu and 4 Cm. Through its 4 Se, Cu shares edges with 3 Sr and 4 Cm, and corners with 4 Sr and 2 Cu (Cu–Se–Cu 110°). Through its 6 Se, Cm shares edges with 6 Sr, 4 Cu and 2 Cm, and corners with 4 Sr and 2 Cm (Cm–Se–Cm 137°).", "The formation energy is relative to fcc Sr (ferromagnetic in r²SCAN+rVV10, unlike the real metal; the moments lower that metal by about 8 meV per Sr atom), fcc Cu, antiferromagnetic distorted double hcp Cm and trigonal Se.", "Another structure of this formula, one built by analogy with a form of SrGdCuSe₃, in space group Pnma, lies 1 meV per atom below the crystal, which counts as a tie, and has nearly the same volume.", "The relaxed crystal is itself among the listed phases, one built by analogy with a form of SrLuCuSe₃.", "Its band edges weren't searched for again with spin–orbit coupling, so its gap with that may be too wide."]}, "run_times": {"relaxation_and_ground_state": ["r²SCAN+rVV10 single point, 2 runs (12 atoms, spin-polarised): 2.2 min (48 k-points) and 2.4 min (80 k-points, light settings) on 4 vCPUs (Intel Xeon).", "r²SCAN+rVV10 single point, 12 runs (spin-polarised): from 18 s (24 atoms, 40 k-points, light settings) to 1.9 min (12 atoms, 192 k-points) on 16 vCPUs, summing to 12 min.", "r²SCAN+rVV10 relaxation, 2 runs (12 atoms, spin-polarised): 76 s (80 k-points, 2 steps) and 3.8 min (48 k-points, 8 steps) on 16 vCPUs (Intel Xeon).", "r²SCAN+rVV10 single point with band energies, 4 runs (24 atoms, spin-polarised): from 68 s (72 k-points, bands at 29 k-points) to 3.0 min (72 k-points, bands at 68 k-points) on 16 vCPUs, summing to 7.4 min.", "r²SCAN+rVV10+SOC single point with band energies (24 atoms, 12 k-points, bands at 13 k-points): 10 min on 16 vCPUs (Intel Xeon).", "Together these used 9.5 vCPU-hours."]}}